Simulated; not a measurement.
{"material": "amorphous Si₅₆Ge₂₅Zn₁₂Ti₇ oxide", "family": "silicate glasses and oxynitrides", "design": {"base": "Si", "second": "Ge", "second_percent": 25, "third": "Ti", "third_percent": 7, "fourth": "Zn", "fourth_percent": 12, "nitrogen": 0}, "nominal_atomic_percent": {"Ge": 8.68, "O": 65.28, "Si": 19.44, "Ti": 2.43, "Zn": 4.17}, "method": "One cell of this glass, which learned potentials quenched from the melt and DFT then relaxed. One cell's values scatter about the glass's. Springs kept the hot anions from pairing. So fast a quench leaves more disorder than a real glass has, and the composition may really crystallise or unmix. VASP then calculated the cells in r²SCAN+rVV10 at one k-point, without spin. A cell counts as relaxed if no force is over 0.15 eV/Å. A learned potential proposes how the ions follow a strain or a field, and directions in which it slides are pinned. That can leave one cell's modulus a fifth too high. The moduli are Voigt's averages, an upper bound. Neighbours are counted within 1.32 times the cation's usual distance to its three nearest anions, and their means are over the cations. The mean bond length averages each kind of bond's median. The formation energy is from the elements' crystals and molecules, whose runs had their own cutoff and k-meshes, with no correction. The electrons' responses are plain r²SCAN's. The spectrum is of independent electrons on a finer mesh, with the empty bands raised by HSE06's shift. Tauc's line is fitted where α is 30,000 to 100,000 per cm, and no gap is given where it ends well below the cells' lowest transitions. The index is at 633 nm, from ε∞ in a finite field, with that spectrum's dispersion.", "check_against_measurements": {"summary": "Against measurements on dense films and bulk glasses of oxides and oxynitrides, this method's mean error, and its root-mean-square error in a change, were: density 1% low and 5% (45 cases); Young's modulus 18% low and 21% (29 cases); index 1% high and 3% (34 cases); dielectric constant κ 3% low and 37% (76 cases); Tauc gap 13% low and 23% (31 cases, and 1 with no value). Over amorphous materials of all sorts, they were 1% high and 2% for 50 bond lengths, and 1% high and 13% for 53 coordination numbers. No formation energy or thermal conductivity was compared.", "properties": {"density": {"bar": "met", "least_change_taken_as_resolved": "12%"}, "Young's modulus": {"bar": "missed, with an error in a change of 21% (23% among films), against a bar of 11% and 64% for predicting no change", "least_change_taken_as_resolved": "26%"}, "refractive index": {"bar": "missed, with an error in a change of 4.1% among films, against a bar of 3.5% and 19% for predicting no change", "least_change_taken_as_resolved": "7%"}, "dielectric constant κ": {"bar": "missed, with an error in a change of 37% (45% among films), against a bar of 15% and 90% for predicting no change", "least_change_taken_as_resolved": "45%"}, "Tauc gap": {"bar": "missed, with an error in a change of 23%, against a bar of 9% and 39% for predicting no change", "least_change_taken_as_resolved": "26%"}, "mean bond length": {"bar": "missed, with an error in a change of 2.7% among films, against a bar of 2% and 22% for predicting no change", "least_change_taken_as_resolved": "4%"}, "mean coordination number": {"bar": "missed, with an error in a change of 13% (15% among films), against a bar of 10% and 69% for predicting no change", "least_change_taken_as_resolved": "17%"}}}, "atoms_in_the_cell": {"Ge": 9, "O": 66, "Si": 20, "Ti": 2, "Zn": 4}, "density_g_per_cm3": 2.863, "youngs_modulus_gpa": 60.497, "mean_coordination": 4.029, "mean_bond_length_angstrom": 1.707, "formation_energy_ev_per_atom": -2.519, "static_dielectric_constant": 5.131, "refractive_index": 1.565, "tauc_gap_ev": 4.605, "bulk_modulus_gpa": 29.601, "shear_modulus_gpa": 26.091, "electronic_dielectric_constant": 2.409, "hse06_gap_between_levels_at_gamma_ev": 4.451, "failures": [], "structure_from_the_learned_potential": {"cubic_cell_side_angstrom": 11.541, "positions_angstrom": {"Ge": [[3.761, 6.184, 1.952], [6.95, 8.842, 9.18], [7.426, 3.106, 1.256], [7.856, 8.347, 2.777], [8.721, 5.092, 6.466], [3.563, 4.042, 7.04], [9.792, 1.806, 11.522], [10.381, 0.715, 3.999], [9.396, 7.944, 7.555]], "O": [[1.83, 0.786, 6.694], [2.39, 5.708, 0.958], [3.934, 11.343, 2.775], [11.309, 1.097, 0.447], [4.169, 0.392, 5.311], [9.824, 6.338, 6.983], [7.047, 9.47, 3.829], [7.544, 6.496, 0.158], [9.115, 9.006, 6.239], [10.547, 8.663, 8.665], [6.803, 0.849, 10.669], [4.35, 0.412, 0.236], [11.135, 1.977, 7.263], [1.008, 3.409, 1.212], [11.538, 8.957, 4.085], [9.444, 8.863, 2.32], [1.393, 1.941, 9.025], [3.899, 4.28, 5.386], [3.301, 7.485, 2.971], [1.383, 9.232, 9.52], [8.621, 1.794, 1.292], [10.187, 5.106, 2.643], [11.37, 4.149, 9.087], [9.083, 3.547, 7.188], [6.721, 10.899, 5.89], [5.848, 2.352, 1.108], [6.204, 0.598, 3.668], [7.062, 5.445, 6.88], [8.014, 7.624, 8.608], [8.795, 4.755, 4.797], [1.968, 4.223, 7.683], [4.061, 2.346, 3.602], [6.734, 8.543, 1.47], [0.077, 11.182, 8.385], [0.676, 9.242, 6.772], [0.406, 8.984, 1.507], [4.788, 2.301, 10.081], [4.244, 4.776, 2.84], [10.824, 11.087, 2.708], [10.164, 3.474, 11.351], [4.624, 5.137, 7.892], [11.041, 11.228, 5.4], [1.987, 10.44, 4.891], [3.577, 10.421, 7.13], [8.0, 6.706, 3.291], [6.016, 8.363, 10.546], [2.102, 4.022, 10.411], [2.684, 10.044, 0.88], [5.779, 9.291, 7.979], [6.434, 3.229, 8.234], [2.083, 1.042, 1.528], [9.363, 1.115, 9.999], [0.13, 5.502, 11.297], [8.712, 11.441, 4.288], [8.719, 0.924, 7.331], [11.413, 1.957, 3.008], [5.904, 0.683, 8.223], [9.811, 2.059, 5.05], [4.033, 2.404, 7.519], [7.533, 3.872, 11.229], [7.612, 4.228, 2.539], [4.975, 6.628, 0.763], [6.616, 5.529, 9.496], [1.834, 3.933, 3.834], [7.952, 10.305, 9.264], [9.256, 5.485, 9.992]], "Si": [[3.409, 3.837, 3.888], [3.251, 11.48, 1.314], [7.761, 5.34, 10.608], [2.825, 11.288, 5.996], [0.487, 9.909, 5.308], [0.333, 9.553, 8.368], [6.27, 7.488, 0.357], [0.693, 1.825, 1.57], [5.456, 1.485, 11.326], [5.247, 2.167, 8.539], [1.452, 4.66, 0.222], [6.201, 4.856, 8.103], [10.592, 4.687, 10.396], [0.723, 1.026, 7.86], [4.601, 0.86, 3.791], [1.345, 3.572, 9.039], [8.719, 5.227, 3.257], [9.658, 2.137, 6.671], [10.888, 9.469, 2.644], [7.167, 10.997, 4.318]], "Ti": [[7.862, 0.528, 9.203], [5.374, 10.767, 7.116]], "Zn": [[1.162, 9.47, 11.305], [2.204, 8.723, 2.252], [9.056, 10.836, 6.356], [0.117, 4.148, 3.212]]}}, "structure_relaxed_by_dft": {"cubic_cell_side_angstrom": 11.509, "positions_angstrom": {"Ge": [[3.74, 6.197, 1.965], [6.94, 8.817, 9.139], [7.363, 3.079, 1.25], [7.816, 8.33, 2.784], [8.689, 5.071, 6.461], [3.531, 4.051, 7.002], [9.752, 1.803, 11.502], [10.376, 0.703, 3.982], [9.398, 7.916, 7.531]], "O": [[1.837, 0.814, 6.645], [2.357, 5.749, 0.972], [3.953, 11.319, 2.759], [11.286, 1.111, 0.435], [4.195, 0.366, 5.29], [9.822, 6.309, 6.945], [7.009, 9.46, 3.835], [7.507, 6.487, 0.176], [9.121, 8.971, 6.204], [10.549, 8.632, 8.646], [6.779, 0.873, 10.619], [4.329, 0.354, 0.196], [11.108, 1.953, 7.279], [1.018, 3.418, 1.202], [0.041, 8.895, 4.056], [9.411, 8.829, 2.334], [1.433, 1.932, 9.013], [3.882, 4.318, 5.353], [3.291, 7.47, 3.029], [1.44, 9.145, 9.491], [8.564, 1.765, 1.294], [10.123, 5.074, 2.661], [11.319, 4.092, 9.098], [9.069, 3.539, 7.198], [6.762, 10.909, 5.876], [5.779, 2.327, 1.097], [6.216, 0.643, 3.649], [7.039, 5.453, 6.887], [8.013, 7.596, 8.584], [8.69, 4.706, 4.796], [1.937, 4.214, 7.656], [4.039, 2.347, 3.612], [6.719, 8.563, 1.46], [0.157, 11.124, 8.367], [0.706, 9.179, 6.743], [0.395, 8.89, 1.48], [4.723, 2.274, 10.028], [4.23, 4.754, 2.795], [10.859, 11.034, 2.696], [10.093, 3.485, 11.377], [4.583, 5.143, 7.868], [11.021, 11.17, 5.386], [2.002, 10.408, 4.863], [3.568, 10.406, 7.122], [7.936, 6.684, 3.294], [5.992, 8.363, 10.506], [2.111, 4.056, 10.38], [2.661, 9.983, 0.926], [5.781, 9.261, 7.918], [6.4, 3.236, 8.222], [2.099, 1.043, 1.512], [9.357, 1.124, 9.959], [0.11, 5.505, 11.266], [8.716, 11.415, 4.212], [8.687, 0.923, 7.314], [11.398, 1.949, 2.996], [5.884, 0.676, 8.181], [9.808, 2.044, 5.051], [4.023, 2.405, 7.445], [7.468, 3.851, 11.192], [7.541, 4.207, 2.531], [4.932, 6.664, 0.764], [6.555, 5.542, 9.49], [1.819, 3.929, 3.808], [7.937, 10.286, 9.217], [9.202, 5.459, 9.958]], "Si": [[3.396, 3.841, 3.865], [3.246, 11.426, 1.307], [7.709, 5.328, 10.588], [2.831, 11.265, 5.971], [0.504, 9.857, 5.286], [0.388, 9.491, 8.343], [6.242, 7.499, 0.357], [0.711, 1.831, 1.556], [5.408, 1.463, 11.271], [5.217, 2.158, 8.492], [1.447, 4.683, 0.222], [6.158, 4.864, 8.095], [10.536, 4.669, 10.387], [0.755, 1.02, 7.847], [4.612, 0.873, 3.773], [1.344, 3.563, 9.027], [8.646, 5.2, 3.261], [9.64, 2.131, 6.668], [10.87, 9.414, 2.624], [7.168, 10.997, 4.29]], "Ti": [[7.849, 0.544, 9.165], [5.368, 10.74, 7.066]], "Zn": [[1.202, 9.354, 11.278], [2.159, 8.707, 2.341], [9.018, 10.799, 6.338], [0.096, 4.13, 3.2]]}}, "run_times": ["melt and quench on the learned potential PET-MAD-S 1.6 (with VASP's single points, to correct its pressure), 6 runs (98 to 103 atoms): 4,497 to 7,396 s each on 4 vCPUs (Intel Xeon).", "r²SCAN+rVV10 relaxation in VASP, 6 runs (98 to 103 atoms): 1,281 to 2,571 s each on 16 vCPUs (AMD EPYC, Intel Xeon).", "r²SCAN response to a field in VASP, 4 runs (98 to 101 atoms): 1,196 to 2,347 s each on 16 vCPUs (AMD EPYC, Intel Xeon).", "r²SCAN+rVV10 force constants in VASP, 4 runs (98 to 101 atoms): 1,050 to 1,692 s each on 16 vCPUs (AMD EPYC, Intel Xeon).", "r²SCAN+rVV10 elastic constants in VASP, 5 runs (98 to 101 atoms): 2,174 to 3,590 s each on 16 vCPUs (AMD EPYC, Intel Xeon).", "HSE06 levels in VASP, 4 runs (98 to 101 atoms): 253 to 291 s each on 16 vCPUs (AMD EPYC).", "r²SCAN optical spectrum in VASP, 4 runs (98 to 101 atoms): 477 to 648 s each on 16 vCPUs (AMD EPYC, Intel Xeon).", "r²SCAN response to a field in VASP (again, by damped steps, as the Born charges had missed their sum rule) (98 atoms): 3,141 s on 16 vCPUs (AMD EPYC).", "r²SCAN+rVV10 elastic constants in VASP, with no result: 3,563 s on 16 vCPUs (AMD EPYC)."]}